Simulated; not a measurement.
{"material": "amorphous Ge₂₈Ga₂₆Se₄₆", "family": "selector and phase-change alloys", "design": {"base": "Se", "second": "Ge", "second_percent": 28, "third": "Ga", "third_percent": 26, "fourth": null, "fourth_percent": 0}, "nominal_atomic_percent": {"Ga": 26.0, "Ge": 28.0, "Se": 46.0}, "method": "One cell of this glass, which learned potentials quenched from the melt and DFT then relaxed. One cell's values scatter about the glass's. The melts were cooled under a load, which was chosen to bring six trial glasses near their measured densities. So fast a quench leaves more disorder than a real glass has, and the composition may really crystallise or unmix. VASP then calculated the cells in r²SCAN+rVV10 at one k-point, without spin. A cell counts as relaxed if no force is over 0.15 eV/Å. A learned potential proposes how the ions follow a strain or a field, and directions in which it slides are pinned. That can leave one cell's modulus a fifth too high. The moduli are Voigt's averages, an upper bound. Neighbours are counted within 0.4 Å of the sum of their covalent radii but not across four-membered rings, and their means are over the atoms. The mean bond length averages each kind of bond's median. The formation energy is from the elements' crystals and molecules, whose runs had their own cutoff and k-meshes, with no correction. The electrons' responses are plain r²SCAN's. The spectrum is of independent electrons on a finer mesh, with the empty bands raised by HSE06's shift. Tauc's line is fitted where α is 100,000 to 400,000 per cm. The index is at 1550 nm, from that spectrum alone. The index leaves out the defects' absorption, below the Tauc gap or under 0.25 eV in r²SCAN. A nearly gapless cell's index can be a fifth from the others'.", "check_against_measurements": {"summary": "Against measurements on chalcogenide films and glasses, this method's mean error, and its root-mean-square error in a change, were: density 3% low and 4% (32 cases, and 1 with no value); Young's modulus 14% low and 20% (32 cases); index 7% high and 11% (18 cases); dielectric constant κ 4% high and 24% (8 cases, and 2 with no value); Tauc gap 22% low and 29% (27 cases). Over amorphous materials of all sorts, they were 1% high and 2% for 50 bond lengths, and 1% high and 13% for 53 coordination numbers. Between like materials the Tauc gap did no better than predicting no change. There were too few cases to judge dielectric constant κ. No formation energy or thermal conductivity was compared.", "properties": {"density": {"bar": "met", "least_change_taken_as_resolved": "10%"}, "Young's modulus": {"bar": "missed, with an error in a change of 20%, against a bar of 13% and 44% for predicting no change", "least_change_taken_as_resolved": "22%"}, "refractive index": {"bar": "missed, with an error in a change of 11%, against a bar of 3.5% and 22% for predicting no change", "least_change_taken_as_resolved": "13%"}, "mean bond length": {"bar": "missed, with an error in a change of 2.7% among films, against a bar of 2% and 22% for predicting no change", "least_change_taken_as_resolved": "4%"}, "mean coordination number": {"bar": "missed, with an error in a change of 13% (15% among films), against a bar of 10% and 69% for predicting no change", "least_change_taken_as_resolved": "17%"}}, "failed": {"Tauc gap, between like materials": "an error in a change of 29%, against a bar of 9% and 24% for predicting no change"}}, "atoms_in_the_cell": {"Ga": 26, "Ge": 28, "Se": 46}, "density_g_per_cm3": 4.808, "youngs_modulus_gpa": 48.148, "mean_coordination": 3.32, "mean_bond_length_angstrom": 2.46, "formation_energy_ev_per_atom": -0.338, "static_dielectric_constant": 13.365, "refractive_index": 3.208, "tauc_gap_ev": 1.086, "bulk_modulus_gpa": 33.046, "shear_modulus_gpa": 19.149, "electronic_dielectric_constant": 9.26, "hse06_gap_between_levels_at_gamma_ev": 0.997, "failures": [], "structure_from_the_learned_potential": {"cubic_cell_side_angstrom": 13.72, "positions_angstrom": {"Ga": [[10.813, 2.431, 4.968], [10.764, 12.816, 8.935], [5.791, 13.173, 7.515], [0.507, 0.761, 4.782], [1.881, 3.063, 11.461], [2.478, 8.755, 7.668], [2.706, 6.104, 13.356], [6.573, 7.767, 13.483], [3.584, 9.268, 2.107], [0.342, 9.319, 13.452], [4.586, 0.166, 10.758], [13.209, 11.016, 5.983], [12.708, 12.05, 2.25], [6.011, 11.563, 12.278], [4.444, 12.766, 0.939], [4.759, 1.158, 3.751], [7.681, 4.602, 1.944], [12.521, 2.713, 8.718], [10.292, 2.108, 11.565], [12.57, 9.872, 9.583], [12.766, 5.532, 12.735], [8.825, 4.931, 12.169], [9.331, 11.205, 5.941], [13.352, 1.95, 0.759], [11.868, 12.218, 12.411], [3.274, 11.584, 4.759]], "Ge": [[5.887, 8.662, 5.665], [4.524, 5.378, 8.159], [8.873, 11.616, 9.934], [5.708, 6.257, 6.176], [1.812, 4.316, 1.249], [10.377, 11.37, 1.721], [9.06, 8.074, 7.929], [5.492, 6.358, 10.184], [13.014, 0.63, 2.729], [3.538, 9.296, 5.525], [8.91, 5.429, 4.039], [1.103, 4.379, 7.144], [5.463, 8.746, 9.684], [9.43, 7.839, 3.887], [5.988, 9.241, 1.654], [2.443, 4.262, 3.717], [7.47, 2.997, 6.352], [2.008, 1.898, 7.635], [11.08, 9.148, 2.525], [4.119, 2.963, 8.547], [7.955, 2.1, 1.232], [4.743, 5.099, 4.219], [9.6, 5.647, 8.232], [7.408, 9.241, 3.678], [7.968, 5.388, 6.327], [7.702, 11.622, 7.744], [11.474, 7.662, 12.555], [6.891, 9.347, 7.762]], "Se": [[5.328, 12.919, 4.988], [6.893, 13.457, 11.177], [9.837, 11.152, 13.086], [1.961, 2.129, 13.713], [6.851, 9.406, 11.567], [2.77, 11.658, 2.341], [3.614, 12.267, 12.401], [0.118, 11.672, 0.046], [8.023, 2.664, 12.44], [6.282, 1.904, 8.147], [10.2, 9.393, 9.655], [12.844, 5.017, 8.349], [4.274, 2.671, 10.994], [0.665, 5.219, 4.913], [13.594, 8.453, 11.241], [2.678, 2.023, 4.685], [2.659, 8.588, 13.614], [12.649, 7.902, 1.131], [2.569, 7.964, 3.799], [5.566, 5.962, 2.179], [1.273, 5.384, 11.472], [13.119, 10.101, 3.724], [8.933, 1.257, 5.96], [6.168, 3.033, 4.267], [3.244, 9.545, 9.808], [7.892, 5.998, 10.182], [5.097, 5.906, 12.577], [2.329, 6.295, 8.263], [8.633, 6.442, 0.29], [10.427, 1.578, 9.208], [12.879, 12.2, 10.162], [11.355, 12.483, 6.472], [11.577, 0.845, 13.122], [10.29, 8.858, 5.949], [13.065, 4.356, 1.211], [12.81, 1.962, 6.337], [8.583, 11.486, 3.581], [11.081, 4.755, 4.709], [0.692, 1.664, 9.926], [1.386, 12.562, 6.021], [5.067, 1.322, 1.389], [6.556, 11.538, 0.927], [11.055, 4.367, 11.354], [10.713, 1.147, 2.979], [13.684, 9.166, 7.515], [3.707, 13.102, 8.692]]}}, "structure_relaxed_by_dft": {"cubic_cell_side_angstrom": 13.721, "positions_angstrom": {"Ga": [[10.837, 2.633, 4.844], [10.798, 12.824, 8.931], [5.829, 13.257, 7.471], [0.508, 0.816, 4.749], [1.834, 2.768, 11.534], [2.463, 8.788, 7.714], [2.671, 6.092, 13.621], [6.482, 7.784, 13.536], [3.557, 9.297, 2.08], [0.319, 9.236, 13.481], [4.607, 0.051, 10.775], [13.219, 11.028, 5.996], [12.764, 12.017, 2.232], [6.109, 11.513, 12.35], [4.456, 12.777, 0.951], [4.637, 1.242, 3.723], [7.641, 4.681, 1.998], [12.478, 2.702, 8.642], [10.259, 2.094, 11.603], [12.553, 9.842, 9.626], [12.959, 5.332, 12.815], [8.803, 4.955, 12.196], [9.388, 11.404, 5.77], [13.494, 1.774, 0.582], [11.887, 12.22, 12.415], [3.301, 11.646, 4.779]], "Ge": [[5.816, 8.524, 5.631], [4.441, 5.351, 8.324], [8.88, 11.65, 9.91], [5.584, 6.214, 6.326], [2.236, 4.007, 1.21], [10.495, 11.321, 1.718], [9.013, 8.183, 7.894], [5.569, 6.414, 10.208], [13.094, 0.629, 2.66], [3.523, 9.356, 5.585], [8.828, 5.607, 4.063], [1.059, 4.448, 7.176], [5.588, 8.795, 9.676], [9.151, 8.057, 3.912], [5.991, 9.203, 1.781], [2.364, 4.502, 3.665], [7.443, 3.042, 6.335], [2.023, 1.938, 7.574], [11.047, 9.094, 2.58], [4.097, 2.912, 8.643], [7.918, 2.129, 1.345], [4.674, 5.116, 4.303], [9.575, 5.764, 8.215], [7.251, 9.671, 3.88], [7.891, 5.447, 6.361], [7.759, 11.718, 7.649], [11.572, 7.427, 12.577], [6.862, 9.44, 7.659]], "Se": [[5.343, 13.008, 4.95], [6.931, 13.426, 11.207], [9.827, 11.193, 13.102], [1.718, 1.119, 13.192], [6.969, 9.367, 11.606], [2.757, 11.701, 2.37], [3.712, 12.12, 12.403], [0.148, 11.599, 0.007], [8.028, 2.672, 12.571], [6.339, 1.943, 8.192], [10.166, 9.389, 9.695], [12.761, 5.021, 8.371], [4.248, 2.521, 11.052], [0.657, 5.395, 5.012], [13.586, 8.353, 11.239], [2.603, 2.177, 4.65], [2.66, 8.639, 13.571], [12.624, 7.797, 1.193], [2.551, 8.033, 3.826], [5.459, 5.905, 2.171], [1.362, 5.127, 11.552], [13.116, 10.054, 3.752], [8.939, 1.381, 5.749], [6.118, 3.081, 4.26], [3.301, 9.401, 9.912], [7.75, 5.347, 9.99], [5.108, 5.914, 12.555], [2.259, 6.343, 8.354], [8.596, 6.478, 0.312], [10.372, 1.591, 9.209], [12.894, 12.179, 10.17], [11.45, 12.589, 6.476], [11.441, 0.785, 13.197], [10.253, 8.991, 5.934], [13.376, 4.129, 1.203], [12.823, 2.151, 6.21], [8.889, 11.97, 3.403], [11.05, 4.978, 4.619], [0.669, 1.617, 9.699], [1.376, 12.621, 6.012], [4.995, 1.372, 1.356], [6.564, 11.549, 1.002], [11.063, 4.354, 11.423], [10.823, 1.346, 2.863], [13.655, 9.172, 7.54], [3.769, 13.04, 8.657]]}}, "run_times": ["melt and quench on a learned NEP in LAMMPS, and an anneal on PET-MAD-S 1.6, 6 runs (100 atoms): 1,134 to 1,376 s each on 4 vCPUs (AMD EPYC).", "r²SCAN+rVV10 relaxation in VASP, 6 runs (100 atoms): 619 to 1,155 s each on 16 vCPUs (AMD EPYC, Intel Xeon).", "r²SCAN response to a field in VASP, 3 runs (100 atoms): 1,543 to 2,478 s each on 16 vCPUs (AMD EPYC).", "r²SCAN+rVV10 force constants in VASP, 3 runs (100 atoms): 629 to 851 s each on 16 vCPUs (AMD EPYC).", "r²SCAN+rVV10 elastic constants in VASP, 6 runs (100 atoms): 654 to 1,110 s each on 16 vCPUs (AMD EPYC, Intel Xeon).", "HSE06 levels in VASP, 4 runs (100 atoms): 163 to 248 s each on 16 vCPUs (AMD EPYC).", "r²SCAN optical spectrum in VASP, 4 runs (100 atoms): 408 to 482 s each on 16 vCPUs (AMD EPYC, Intel Xeon).", "r²SCAN response to a field in VASP, with no result: 8,606 s on 16 vCPUs (AMD EPYC)."]}